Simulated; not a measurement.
{"formula": "Ca3BCNCl2", "space_group": "Pnma", "property": "spin–orbit splittings at the band edges", "method": {"name": "r²SCAN with spin–orbit coupling", "program": "dft", "known_error": "In our tests on 11 semiconductors with no atom heavier than tellurium, r²SCAN's split-off energies were typically 5% under the measured ones (in Carrier and Wei, arXiv:cond-mat/0403409), while its gaps are usually too narrow, and its spin splittings have had only one test against measurement (Sakano et al., arXiv:1205.3005)."}, "notes": ["The bands, and so the gap, were made self-consistent with spin–orbit coupling, with no atom moved.", "The crystal has an inversion, which with time reversal keeps every level twofold, so no band's spins are split.", "The remaining notes are on the crystal's structure and ground state.", "The gap in r²SCAN is typically 20 to 30% too narrow, by our tests."], "structure": {"cell": {"a": 13.956, "b": 3.83, "c": 11.129}, "sites": [["Ca", "4c", 0.0978, 0.25, 0.1421], ["Ca", "4c", 0.3087, 0.25, 0.2968], ["Ca", "4c", 0.3647, 0.25, 0.9303], ["B", "4c", 0.2577, 0.25, 0.5971], ["C", "4c", 0.2981, 0.25, 0.7166], ["N", "4c", 0.2258, 0.25, 0.4824], ["Cl", "4c", 0.0593, 0.25, 0.8951], ["Cl", "4c", 0.4864, 0.25, 0.1403]], "relaxed_in": "r²SCAN", "starting_structure": "a calculated one from the Materials Project"}, "values": {"r²SCAN_gap_without_the_coupling_eV": 2.44, "r²SCAN_gap_with_the_coupling_eV": 2.44, "valence_top_at": "Γ", "conduction_bottom_at": "Γ", "valence_spin_splitting_meV": 0, "valence_spin_splitting_coefficient_α_eV_Å": 0, "conduction_spin_splitting_meV": 0, "conduction_spin_splitting_coefficient_α_eV_Å": 0}, "ground_state": {"method": "r²SCAN", "program": "dft", "energy_above_hull_meV_per_atom": 0, "magnetic_order": "none"}, "notes_on_the_results": {"notes": ["Without the coupling, neither edge is a threefold level that lies clear of the other bands, so no split-off energy is given."]}, "run_times": {"this_property": ["r²SCAN+SOC single point with band energies (32 atoms, 20 k-points, with a search for the band edges): 17 min on 16 vCPUs (AMD EPYC)."]}}